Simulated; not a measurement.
{"formula": "SrPd5Au7", "space_group": "Imm2", "property": "electric field gradients and quadrupole couplings", "method": {"name": "r²SCAN", "program": "our DFT code", "known_error": "These runs use's own PAW data, which differ from the ground state's."}, "notes": ["The gradients are for atoms at rest. Vzz is the tensor's principal value of largest size. A coupling is the size of eQVzz/h, for the isotope's tabulated quadrupole moment Q (Stone, IAEA, INDC(NDS)-0833, 2021). A site's number counts its element's sites in the structure's order.", "Spin–orbit coupling is left out, which can move the gradients at and beside Au. In our tests it moved some heavy elements' by next to nothing, and Bi's in Bi₂Se₃ by over half."], "caution": "Some of these results are doubtful; see the notes after them.", "values": {"sites": {"Sr": {"Vzz_1e21_V_per_m2": 1.3, "asymmetry": 0.17, "isotope": "87Sr", "quadrupole_coupling_size_MHz": 9.58, "highest_NQR_line_MHz": 1.59}, "Pd1": {"Vzz_1e21_V_per_m2": 2.78, "asymmetry": 0.53, "isotope": "105Pd", "quadrupole_coupling_size_MHz": 44.4, "highest_NQR_line_MHz": 12.7}, "Pd2": {"Vzz_1e21_V_per_m2": 3.82, "asymmetry": 0.67, "isotope": "105Pd", "quadrupole_coupling_size_MHz": 60.9, "highest_NQR_line_MHz": 17.0}, "Au1": {"Vzz_1e21_V_per_m2": 12.8, "asymmetry": 0.84, "Vzz_axis": "along c (towards a neighbouring Au)", "isotope": "197Au", "quadrupole_coupling_size_MHz": 170, "highest_NQR_line_MHz": 94.2}, "Au2": {"Vzz_1e21_V_per_m2": 13.9, "asymmetry": 0.39, "Vzz_axis": "along c (along its bonds to Au and Sr)", "isotope": "197Au", "quadrupole_coupling_size_MHz": 184, "highest_NQR_line_MHz": 94.0}, "Au3": {"Vzz_1e21_V_per_m2": -17.4, "asymmetry": 0.07, "Vzz_axis": "along b", "isotope": "197Au", "quadrupole_coupling_size_MHz": 230, "highest_NQR_line_MHz": 115}, "Au4": {"Vzz_1e21_V_per_m2": -18.1, "asymmetry": 0.22, "Vzz_axis": "along c", "isotope": "197Au", "quadrupole_coupling_size_MHz": 239, "highest_NQR_line_MHz": 120}, "Au5": {"Vzz_1e21_V_per_m2": -12.5, "asymmetry": 0.63, "Vzz_axis": "at 39° to its shortest bond (to Pd)", "isotope": "197Au", "quadrupole_coupling_size_MHz": 166, "highest_NQR_line_MHz": 88.0}}}, "structure": {"cell": {"a": 5.475, "b": 9.284, "c": 9.271}, "sites": [["Sr", "2a", 0, 0, 0], ["Pd", "2b", 0, 0.5, 0.2681], ["Pd", "8e", 0.2501, 0.2495, 0.7501], ["Au", "2a", 0, 0, 0.3447], ["Au", "2a", 0, 0, 0.6621], ["Au", "2b", 0, 0.5, 0.7218], ["Au", "4d", 0, 0.284, 0.4987], ["Au", "4d", 0, 0.3459, 0.0012]], "relaxed_in": "r²SCAN", "starting_structure": "a calculated one from the Alexandria database"}, "ground_state": {"method": "r²SCAN", "program": "our DFT code", "energy_above_hull_meV_per_atom": 39, "magnetic_order": "none"}, "notes_on_the_results": {"notes": ["By Löwdin's projections in our DFT code, Au2's d orbitals hold 9.75 electrons, and dxy + dx²−y² − (dxz + dyz)/2 − dz² is −0.03, with z along the axis of Vzz; Au3's d orbitals hold 9.73 electrons, and dxy + dx²−y² − (dxz + dyz)/2 − dz² is +0.04, with z along the axis of Vzz; Au4's d orbitals hold 9.74 electrons, and dxy + dx²−y² − (dxz + dyz)/2 − dz² is +0.04, with z along the axis of Vzz. These counts move charge from anions to cations, so they compare only between sites with like neighbours, and to about 0.03 electron. A positive imbalance makes Vzz more positive, but uneven p orbitals, which aren't counted, often outweigh it.", "The gradient at Pd1 and Pd2 is what is left of large parts that cancel. In our repeats of gradients over 0.3 × 10²¹ V/m² that passed our other checks, our DFT code's and VASP's sizes differed by over a quarter at 3 of 36 sites of Pd.", "The gradient at Au1, Au2, Au3, Au4 and Au5 is less sure than the known error says. Those of linear gold(I) were 11 to 38% too small, and those of square-planar gold(III) up to 1.9 mm/s off, most of all where the measured one is near zero.", "At Sr, Pd1 and Pd2, a coarser mesh of k-points may change the gradient by up to a quarter, or by 0.04 × 10²¹ V/m² where it is small.", "Where the asymmetry is near 1, Vzz's sign and axis say little."]}, "run_times": {"this_property": ["Our DFT code, r²SCAN single point with electric field gradients (13 atoms, 864 k-points): 2.4 min on 4 vCPUs (Intel Xeon).", "Our DFT code, r²SCAN single point with electric field gradients on a coarser k-mesh as a check (13 atoms, 384 k-points): 58 s on 4 vCPUs (Intel Xeon).", "Our DFT code, r²SCAN single point (13 atoms, 384 k-points): 20 s on 16 vCPUs (AMD EPYC).", "Together these used 19 vCPU-minutes."]}}